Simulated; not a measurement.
{"subject": "A step of wet etching: the Ge–O bond of GeCl₂(OH)–OGeH₃, attacked in water by HF with H₃O⁺, with 3 further water molecules", "context": "The cluster is a free molecule that stands for one site of GeO₂, with no lattice to hold it. The etchant is met in acidified HF. Clusters and etchants are crossed systematically, so this needn't be a workable etch, and one step's rate isn't a film's etch rate.", "cluster_smiles": "[OH][Ge:1]([Cl])([Cl])[O:2][GeH3]", "etchant_smiles": "[FH:3].[OH3+]", "numbered_atoms": "1 is the centre, 2 leaves it, and 3 or an atom like it attacks. Protons on N, O, S and halogens are free to move, so the names are of the starting forms.", "total_charge": 1, "method": {"search": "A learned potential (OrbMol-v2), with a correction for the solvent that we fitted to DFT, searched at random for the complexes, intermediates and saddles, with protons passing directly or by way of the other molecules. It kept only paths on which the named etchant breaks the named bond, though a water may bind the centre too, and which leave the cluster's other bonds whole. So an attack by another of the molecules, on another bond or on a capping group may be faster. Most of that search ran on a quicker network that we taught to copy the potential, which then refined the lowest. All structures are closed shells, so no path by way of radicals, or of the solid's own electrons and holes, was searched.", "structures_and_vibrations": "B3LYP-D4 in PySCF, in a C-PCM continuum of water with SMD's radii (but at least 2 Å for metals), then converged the lowest candidates, followed each saddle downhill to both its ends by relaxations in short steps, and gave the vibrations, by differences of its forces. Its basis is def2-SVP on H to F, and def2-TZVP on heavier atoms without the main groups' f functions, with diffuse functions on N, chalcogens and halogens. Every structure, vibration and energy here is from DFT or beyond. ", "energies": "Final energies are single points by PySCF, in the def2-TZVPD basis with density fitting, in SMD's continuum of water at 25 °C, with SMD18's radii for Br and I and at least 2 Å for each metal. Elements past Kr have def2's scalar-relativistic core potentials, and there is no other relativity, no spin–orbit coupling and no counterpoise correction. The second continuum is C-PCM, with 1.2 times the van der Waals radii (1.32 Å for H, and at least 2.4 Å for metals) and no surface tensions. The values in a vacuum are on the same structures. There most ions with two or more negative charges don't bind their last electrons, which only the basis holds in. CCSD(T) is a composite estimate of its basis limit in a vacuum, with ωB97M-V's solvation energy added: Hartree–Fock in quadruple zeta, MP2's correlation extrapolated from triple and quadruple zeta (both by PySCF), and Psi4's DLPNO-CCSD(T) less its local MP2 in triple zeta, with its normal cut-offs, but for a tight one on pairs and looser ones on triples. The bases are jun-cc-pV(n+d)Z for H, B to F and Al to Cl, cc-pwCVnZ for the d block, and aug-cc-pwCVnZ less its highest diffuse shell for the heavier p block, with core potentials from Cu on. The d block's outer cores and the heavier p block's d shells are correlated, and other cores are frozen. On 14 small reactions of ours, the local approximation was 0.014 eV (0.6% of their mean size) from canonical CCSD(T) on average, and at most 0.04 eV (3%), and bound every complex a little too weakly.", "charges_and_bond_orders": "Charges, Wiberg's bond orders (both in intrinsic atomic orbitals) and frontier levels are ωB97M-V's in SMD. Atoms are numbered by their lines in that point's own structure, and angles are in degrees.", "free_energies": "A free energy adds to each method's energy the zero-point and thermal terms of a rigid rotor and harmonic oscillator, with Grimme's free-rotor entropy for soft modes, at 1 mol/L. Each state is the lowest arrangement that was found for it, with no symmetry number or entropy of conformers, so values are for one bond. Changes of conformer and of hydrogen bonds, the moves of protons away from an intermediate's centre or within the reactants' and products' complexes, and a metal's uptake of water are all taken to be fast.", "barriers_and_rates": "The barrier is the largest rise in free energy along the path, from the separate reactants, their complex, or any intermediate that is reached before that rise's top. B3LYP-D4, with estimated thermal terms, judges which minima off the path are so reached. But where such a minimum seemed deep enough to raise the barrier, and its way in lay within about 30 kJ/mol of that top, ωB97M-V at 25 °C settles it for all methods. Every method's barrier is along the path that is lowest by ωB97M-V, which needn't be its own lowest. Rates are Eyring's, with no tunnelling or recrossing. The continuum is that of pure water at 25 °C at every temperature, which is a rough stand-in for a hot or concentrated bath, and its own entropy is counted in the energy. Bringing molecules together costs a gas's entropy here, so a barrier from the separate reactants probably grows too fast with temperature, by roughly 15 kJ/mol in 100 K, and these rates give no reliable activation energy."}, "known_errors": "These calculations missed their check against measurements, in every method. On 31 measured rates of molecules in water, ωB97M-V's barriers are 13 kJ/mol (17%) off on average, which is over a hundredfold in rate. It orders 49 of 53 clearly different pairs of molecules' rates rightly, but its differences are about as far off as the measured ones are large. Against 19 etch rates of Si, Ge and their compounds, each taken as one site's barrier, it's 27 kJ/mol (30%) off, and orders only 16 of 21 clear pairs rightly, so it doesn't predict selectivities. Its 22 activation energies are 30 kJ/mol (51%) too low on average. No molecule tested an oxidation, fluoride's attack on Si, or any bond of Si or Ge but Si–O, and nothing tested HfO₂, ZrO₂, a low-k film or any III–V compound but AlN. In our own tests, three new searches in place of the one, with an earlier and less thorough way of following them up, moved 102 barriers by 4 kJ/mol (6%) on average, 13 of them by over 10, and by at most 26. Converging and vibrating the structures again in a triple-zeta basis on every atom moved 21 smaller cases' barriers by 1.2 kJ/mol (1.4%) on average, and by at most 4. The forces leave out the grid's response. Adding it, on a finer grid, moved 34 structures' free energies by 0.3 kJ/mol on average (0.4% of a typical barrier), and by at most 3.", "separate_reactants": {"about": "The zero of every level is the cluster alone at 1 mol/L, and the etchant together with its waters at 1 mol/L, each in the continuum. That leaves out the coming together of HF and H₃O⁺ from a dilute bath, whose free energy is +21 kJ/mol by ωB97M-V at 1 mol/L, from three waters round each.", "cluster": {"centre": "Ge2", "centre's_charge": 1.45, "centre's_neighbours": [{"atoms": "Ge2–O5", "group": "O(Ge), which leaves", "length_ang": 1.736, "bond_order": 0.85, "charge": -0.92, "hydrogen_bonds_accepted": 0}, {"atoms": "Ge2–O1", "group": "OH", "length_ang": 1.766, "bond_order": 0.8, "charge": -0.84, "hydrogen_bonds_accepted": 0, "angle_from_the_leaving_atom": 105}, {"atoms": "Ge2–Cl3", "group": "Cl", "length_ang": 2.168, "bond_order": 0.84, "charge": -0.33, "hydrogen_bonds_accepted": 0, "angle_from_the_leaving_atom": 112}, {"atoms": "Ge2–Cl4", "group": "Cl", "length_ang": 2.168, "bond_order": 0.84, "charge": -0.33, "hydrogen_bonds_accepted": 0, "angle_from_the_leaving_atom": 112}], "highest_filled_eV": -11.088, "lowest_empty_eV": 0.203, "imaginary_modes_counted_as_real_per_cm": ["27i"]}, "etchant_with_its_waters": {"molecules": "HF + H₃O⁺ + 3 H₂O", "highest_filled_eV": -12.274, "imaginary_modes_counted_as_real_per_cm": ["30i"]}}, "mechanism": "associative: the centre takes a new group, and the bond breaks afterwards", "lowest_path_found": [{"point": "the reactants' complex", "molecules": "Ge₂H₄O₂Cl₂ + HF + H₃O⁺ + 3 H₂O", "free_energy_at_25_C_kJ_per_mol": {"ωB97M-V": 23.6, "PBE0-D3(BJ)": 21.8, "r²SCAN-D4": 25.0, "LC-ωPBE-D3(BJ)": 27.1, "ωB97M-V in C-PCM": 31.3}, "energy_without_thermal_terms_by_ωB97M-V_kJ_per_mol": -44.8, "centre": "Ge2", "centre's_charge": 1.44, "centre's_neighbours": [{"atoms": "Ge2–O5", "group": "O(Ge), which leaves", "length_ang": 1.757, "bond_order": 0.79, "charge": -0.89, "hydrogen_bonds_accepted": 1}, {"atoms": "Ge2–O1", "group": "OH", "length_ang": 1.761, "bond_order": 0.8, "charge": -0.82, "hydrogen_bonds_accepted": 1, "angle_from_the_leaving_atom": 111}, {"atoms": "Ge2–Cl3", "group": "Cl", "length_ang": 2.16, "bond_order": 0.87, "charge": -0.31, "hydrogen_bonds_accepted": 0, "angle_from_the_leaving_atom": 110}, {"atoms": "Ge2–Cl4", "group": "Cl", "length_ang": 2.152, "bond_order": 0.88, "charge": -0.31, "hydrogen_bonds_accepted": 0, "angle_from_the_leaving_atom": 111}]}, {"point": "saddle 1", "what": "Between the two ends of its descents, Ge2–F7 forms and H16 moves from F7 to O11.", "unstable_mode_per_cm": "193i", "that_mode_mostly_changes": ["F7–H16", "O11–H16", "Ge2–F7"], "free_energy_at_25_C_kJ_per_mol": {"ωB97M-V": 39.9, "PBE0-D3(BJ)": 45.2, "r²SCAN-D4": 39.9, "LC-ωPBE-D3(BJ)": 47.0, "ωB97M-V in C-PCM": 61.6}, "energy_without_thermal_terms_by_ωB97M-V_kJ_per_mol": -32.0, "centre": "Ge2", "centre's_charge": 1.43, "centre's_neighbours": [{"atoms": "Ge2–O5", "group": "O(Ge), which leaves", "length_ang": 1.768, "bond_order": 0.76, "charge": -0.88, "hydrogen_bonds_accepted": 1}, {"atoms": "Ge2–O1", "group": "OH", "length_ang": 1.782, "bond_order": 0.77, "charge": -0.81, "hydrogen_bonds_accepted": 1, "angle_from_the_leaving_atom": 120}, {"atoms": "Ge2–Cl3", "group": "Cl", "length_ang": 2.164, "bond_order": 0.86, "charge": -0.31, "hydrogen_bonds_accepted": 0, "angle_from_the_leaving_atom": 114}, {"atoms": "Ge2–Cl4", "group": "Cl", "length_ang": 2.202, "bond_order": 0.79, "charge": -0.38, "hydrogen_bonds_accepted": 0, "angle_from_the_leaving_atom": 100}, {"atoms": "Ge2–F7", "group": "F", "length_ang": 2.375, "bond_order": 0.16, "charge": -0.59, "hydrogen_bonds_accepted": 1, "angle_from_the_leaving_atom": 81}], "other_changing_bonds": [{"atoms": "F7–H16", "length_ang": 1.164, "bond_order": 0.39}, {"atoms": "O11–H16", "length_ang": 1.188, "bond_order": 0.44}], "other_imaginary_modes_counted_as_real_per_cm": ["12i"]}, {"point": "intermediate 1", "what": "an adduct", "molecules": "Ge₂H₄O₂Cl₂F⁻ + 2 H₃O⁺ + 2 H₂O", "free_energy_at_25_C_kJ_per_mol": {"ωB97M-V": 26.5, "PBE0-D3(BJ)": 31.7, "r²SCAN-D4": 24.4, "LC-ωPBE-D3(BJ)": 36.1, "ωB97M-V in C-PCM": 43.0}, "energy_without_thermal_terms_by_ωB97M-V_kJ_per_mol": -57.1, "centre": "Ge2", "centre's_charge": 1.49, "centre's_neighbours": [{"atoms": "Ge2–O5", "group": "O(Ge), which leaves", "length_ang": 1.793, "bond_order": 0.72, "charge": -0.88, "hydrogen_bonds_accepted": 1}, {"atoms": "Ge2–O1", "group": "OH", "length_ang": 1.819, "bond_order": 0.69, "charge": -0.79, "hydrogen_bonds_accepted": 1, "angle_from_the_leaving_atom": 120}, {"atoms": "Ge2–Cl3", "group": "Cl", "length_ang": 2.197, "bond_order": 0.82, "charge": -0.35, "hydrogen_bonds_accepted": 0, "angle_from_the_leaving_atom": 118}, {"atoms": "Ge2–Cl4", "group": "Cl", "length_ang": 2.342, "bond_order": 0.61, "charge": -0.48, "hydrogen_bonds_accepted": 0, "angle_from_the_leaving_atom": 93}, {"atoms": "Ge2–F7", "group": "F", "length_ang": 1.858, "bond_order": 0.47, "charge": -0.6, "hydrogen_bonds_accepted": 1, "angle_from_the_leaving_atom": 90}]}, {"point": "saddle 2", "what": "Between the two ends of its descents, H17 moves from O11 to O5.", "unstable_mode_per_cm": "547i", "that_mode_mostly_changes": ["O5–H17", "O11–H17"], "free_energy_at_25_C_kJ_per_mol": {"ωB97M-V": 24.8, "PBE0-D3(BJ)": 29.7, "r²SCAN-D4": 20.8, "LC-ωPBE-D3(BJ)": 32.4, "ωB97M-V in C-PCM": 44.2}, "energy_without_thermal_terms_by_ωB97M-V_kJ_per_mol": -47.0, "note": "By ωB97M-V, with the thermal terms, it lies under a neighbouring minimum, and so is no barrier from that side.", "centre": "Ge2", "centre's_charge": 1.49, "centre's_neighbours": [{"atoms": "Ge2–O5", "group": "O(Ge), which leaves", "length_ang": 1.819, "bond_order": 0.66, "charge": -0.82, "hydrogen_bonds_accepted": 1}, {"atoms": "Ge2–O1", "group": "OH", "length_ang": 1.815, "bond_order": 0.7, "charge": -0.8, "hydrogen_bonds_accepted": 1, "angle_from_the_leaving_atom": 119}, {"atoms": "Ge2–Cl3", "group": "Cl", "length_ang": 2.322, "bond_order": 0.63, "charge": -0.46, "hydrogen_bonds_accepted": 0, "angle_from_the_leaving_atom": 93}, {"atoms": "Ge2–Cl4", "group": "Cl", "length_ang": 2.194, "bond_order": 0.83, "charge": -0.34, "hydrogen_bonds_accepted": 0, "angle_from_the_leaving_atom": 118}, {"atoms": "Ge2–F7", "group": "F", "length_ang": 1.845, "bond_order": 0.48, "charge": -0.6, "hydrogen_bonds_accepted": 1, "angle_from_the_leaving_atom": 89}], "other_changing_bonds": [{"atoms": "O5–H17", "length_ang": 1.238, "bond_order": 0.38}, {"atoms": "O11–H17", "length_ang": 1.184, "bond_order": 0.44}]}, {"point": "intermediate 2", "what": "an adduct", "molecules": "Ge₂H₅O₂Cl₂F + H₃O⁺ + 3 H₂O", "free_energy_at_25_C_kJ_per_mol": {"ωB97M-V": 12.5, "PBE0-D3(BJ)": 21.3, "r²SCAN-D4": 15.7, "LC-ωPBE-D3(BJ)": 19.6, "ωB97M-V in C-PCM": 18.4}, "energy_without_thermal_terms_by_ωB97M-V_kJ_per_mol": -60.5, "centre": "Ge2", "centre's_charge": 1.46, "centre's_neighbours": [{"atoms": "Ge2–O5", "group": "OH(Ge), which leaves", "length_ang": 1.966, "bond_order": 0.46, "charge": -0.79, "hydrogen_bonds_accepted": 0}, {"atoms": "Ge2–O1", "group": "OH", "length_ang": 1.802, "bond_order": 0.71, "charge": -0.8, "hydrogen_bonds_accepted": 1, "angle_from_the_leaving_atom": 89}, {"atoms": "Ge2–Cl3", "group": "Cl", "length_ang": 2.178, "bond_order": 0.84, "charge": -0.32, "hydrogen_bonds_accepted": 0, "angle_from_the_leaving_atom": 91}, {"atoms": "Ge2–Cl4", "group": "Cl", "length_ang": 2.186, "bond_order": 0.83, "charge": -0.34, "hydrogen_bonds_accepted": 0, "angle_from_the_leaving_atom": 91}, {"atoms": "Ge2–F7", "group": "F", "length_ang": 1.844, "bond_order": 0.49, "charge": -0.59, "hydrogen_bonds_accepted": 1, "angle_from_the_leaving_atom": 177}]}, {"point": "held point 1", "what": "No lower saddle was found for this part, in which Ge2–O5 breaks. In its place this is the structure relaxed with Ge2–O5 held apart, from which DFT falls to the bonded side when it's let go.", "force_left_on_that_bond_eV_per_ang": 0.05, "free_energy_at_25_C_kJ_per_mol": {"ωB97M-V": 26.6, "PBE0-D3(BJ)": 29.2, "r²SCAN-D4": 28.7, "LC-ωPBE-D3(BJ)": 30.9, "ωB97M-V in C-PCM": 23.8}, "energy_without_thermal_terms_by_ωB97M-V_kJ_per_mol": -38.1, "centre": "Ge2", "centre's_charge": 1.5, "centre's_neighbours": [{"atoms": "Ge2–O5", "group": "OH(Ge), which leaves", "length_ang": 3.458, "bond_order": 0, "charge": -0.8, "hydrogen_bonds_accepted": 1}, {"atoms": "Ge2–O1", "group": "OH", "length_ang": 1.745, "bond_order": 0.84, "charge": -0.83, "hydrogen_bonds_accepted": 1, "angle_from_the_leaving_atom": 72}, {"atoms": "Ge2–Cl3", "group": "Cl", "length_ang": 2.139, "bond_order": 0.91, "charge": -0.28, "hydrogen_bonds_accepted": 0, "angle_from_the_leaving_atom": 80}, {"atoms": "Ge2–Cl4", "group": "Cl", "length_ang": 2.14, "bond_order": 0.9, "charge": -0.28, "hydrogen_bonds_accepted": 0, "angle_from_the_leaving_atom": 73}, {"atoms": "Ge2–F7", "group": "F", "length_ang": 1.755, "bond_order": 0.63, "charge": -0.56, "hydrogen_bonds_accepted": 0, "angle_from_the_leaving_atom": 174}]}, {"point": "the products' complex", "molecules": "GeH₃O₂Cl₂F + GeH₄O + H₃O⁺ + 2 H₂O", "free_energy_at_25_C_kJ_per_mol": {"ωB97M-V": 19.7, "PBE0-D3(BJ)": 25.9, "r²SCAN-D4": 20.9, "LC-ωPBE-D3(BJ)": 25.4, "ωB97M-V in C-PCM": 26.6}, "energy_without_thermal_terms_by_ωB97M-V_kJ_per_mol": -58.1, "centre": "Ge2", "centre's_charge": 1.47, "centre's_neighbours": [{"atoms": "Ge2–O5", "group": "OH(Ge), which leaves", "length_ang": 3.92, "bond_order": 0, "charge": -0.79, "hydrogen_bonds_accepted": 2}, {"atoms": "Ge2–O1", "group": "OH₂", "length_ang": 1.998, "bond_order": 0.42, "charge": -0.69, "hydrogen_bonds_accepted": 0}, {"atoms": "Ge2–Cl3", "group": "Cl", "length_ang": 2.179, "bond_order": 0.84, "charge": -0.33, "hydrogen_bonds_accepted": 0}, {"atoms": "Ge2–Cl4", "group": "Cl", "length_ang": 2.181, "bond_order": 0.84, "charge": -0.34, "hydrogen_bonds_accepted": 0}, {"atoms": "Ge2–F7", "group": "F", "length_ang": 1.825, "bond_order": 0.53, "charge": -0.61, "hydrogen_bonds_accepted": 0}, {"atoms": "Ge2–O8", "group": "OH", "length_ang": 1.799, "bond_order": 0.71, "charge": -0.8, "hydrogen_bonds_accepted": 1}]}], "barrier": {"at_25_C_kJ_per_mol": {"ωB97M-V": 39.9, "PBE0-D3(BJ)": 45.2, "r²SCAN-D4": 39.9, "LC-ωPBE-D3(BJ)": 47.0, "ωB97M-V in C-PCM": 61.6}, "range_over_the_methods_kJ_per_mol": 21.7, "that_range_as_percent_of_ωB97M-V's_barrier": 54, "by_ωB97M-V_it_runs": "from the separate reactants to saddle 1", "its_parts_by_ωB97M-V_kJ_per_mol": {"energy_in_a_vacuum": -18.2, "the_continuum": -13.8, "zero_point_energy": 13.3, "thermal_enthalpy": -1.8, "minus_T_times_entropy": 60.4}, "the_same_rise_by_the_structures'_B3LYP-D4_kJ_per_mol": 37.3}, "rates": [{"celsius": 25, "barrier_by_ωB97M-V_kJ_per_mol": 39.9, "log10_of_the_rate_per_second_with_1_mol_per_L_of_etchant_with_its_parts_together": {"ωB97M-V": 5.8, "PBE0-D3(BJ)": 4.9, "r²SCAN-D4": 5.8, "LC-ωPBE-D3(BJ)": 4.6, "ωB97M-V in C-PCM": 2.0}}, {"celsius": 80, "barrier_by_ωB97M-V_kJ_per_mol": 51.2, "log10_of_the_rate_per_second_with_1_mol_per_L_of_etchant_with_its_parts_together": {"ωB97M-V": 5.3, "PBE0-D3(BJ)": 4.5, "r²SCAN-D4": 5.3, "LC-ωPBE-D3(BJ)": 4.2, "ωB97M-V in C-PCM": 2.1}}], "other_minima": [{"point": "intermediate 3", "what": "an adduct", "molecules": "Ge₂H₅O₂Cl₂F + H₃O⁺ + 3 H₂O", "free_energy_at_25_C_kJ_per_mol": {"ωB97M-V": 12.8, "PBE0-D3(BJ)": 22.2, "r²SCAN-D4": 15.6, "LC-ωPBE-D3(BJ)": 20.6, "ωB97M-V in C-PCM": 17.1}, "energy_without_thermal_terms_by_ωB97M-V_kJ_per_mol": -63.3, "centre": "Ge2", "centre's_charge": 1.46, "centre's_neighbours": [{"atoms": "Ge2–O5", "group": "O(Ge), which leaves", "length_ang": 1.784, "bond_order": 0.73, "charge": -0.88, "hydrogen_bonds_accepted": 1}, {"atoms": "Ge2–O1", "group": "OH₂", "length_ang": 2.007, "bond_order": 0.42, "charge": -0.7, "hydrogen_bonds_accepted": 0, "angle_from_the_leaving_atom": 89}, {"atoms": "Ge2–Cl3", "group": "Cl", "length_ang": 2.184, "bond_order": 0.83, "charge": -0.34, "hydrogen_bonds_accepted": 0, "angle_from_the_leaving_atom": 120}, {"atoms": "Ge2–Cl4", "group": "Cl", "length_ang": 2.184, "bond_order": 0.83, "charge": -0.34, "hydrogen_bonds_accepted": 0, "angle_from_the_leaving_atom": 120}, {"atoms": "Ge2–F7", "group": "F", "length_ang": 1.831, "bond_order": 0.51, "charge": -0.61, "hydrogen_bonds_accepted": 0, "angle_from_the_leaving_atom": 92}]}], "ways_into_side_wells": [{"from": "intermediate 2", "to": "intermediate 3", "point": "saddle 3", "what": "Between the two ends of its descents, H20 moves from O5 to O9 and H24 moves from O11 to O1.", "unstable_mode_per_cm": "334i", "that_mode_mostly_changes": ["O9–H20", "O5–H20"], "free_energy_at_25_C_kJ_per_mol": {"ωB97M-V": 28.1, "PBE0-D3(BJ)": 34.8, "r²SCAN-D4": 25.1, "LC-ωPBE-D3(BJ)": 34.5, "ωB97M-V in C-PCM": 33.3}, "energy_without_thermal_terms_by_ωB97M-V_kJ_per_mol": -40.8, "centre": "Ge2", "centre's_charge": 1.47, "centre's_neighbours": [{"atoms": "Ge2–O5", "group": "OH(Ge), which leaves", "length_ang": 1.84, "bond_order": 0.62, "charge": -0.8, "hydrogen_bonds_accepted": 0}, {"atoms": "Ge2–O1", "group": "OH", "length_ang": 1.871, "bond_order": 0.59, "charge": -0.81, "hydrogen_bonds_accepted": 1, "angle_from_the_leaving_atom": 91}, {"atoms": "Ge2–Cl3", "group": "Cl", "length_ang": 2.204, "bond_order": 0.81, "charge": -0.37, "hydrogen_bonds_accepted": 0, "angle_from_the_leaving_atom": 117}, {"atoms": "Ge2–Cl4", "group": "Cl", "length_ang": 2.196, "bond_order": 0.82, "charge": -0.36, "hydrogen_bonds_accepted": 0, "angle_from_the_leaving_atom": 122}, {"atoms": "Ge2–F7", "group": "F", "length_ang": 1.841, "bond_order": 0.5, "charge": -0.61, "hydrogen_bonds_accepted": 0, "angle_from_the_leaving_atom": 87}], "other_changing_bonds": [{"atoms": "O1–H24", "length_ang": 1.456, "bond_order": 0.23}, {"atoms": "O5–H20", "length_ang": 1.157, "bond_order": 0.47}, {"atoms": "O9–H20", "length_ang": 1.268, "bond_order": 0.36}, {"atoms": "O11–H24", "length_ang": 1.052, "bond_order": 0.6}]}, {"from": "intermediate 2", "to": "an adduct", "point": "saddle 4", "what": "Between the two ends of its descents, Ge2–O8 forms and H20 moves from O8 to O9.", "unstable_mode_per_cm": "244i", "that_mode_mostly_changes": ["O8–H20", "O9–H20"], "free_energy_at_25_C_kJ_per_mol": {"ωB97M-V": 28.5, "PBE0-D3(BJ)": 41.0, "r²SCAN-D4": 30.1, "LC-ωPBE-D3(BJ)": 37.9, "ωB97M-V in C-PCM": 31.0}, "energy_without_thermal_terms_by_ωB97M-V_kJ_per_mol": -35.1, "centre": "Ge2", "centre's_charge": 1.47, "centre's_neighbours": [{"atoms": "Ge2–O5", "group": "OH(Ge), which leaves", "length_ang": 1.923, "bond_order": 0.49, "charge": -0.76, "hydrogen_bonds_accepted": 0}, {"atoms": "Ge2–O1", "group": "OH", "length_ang": 1.817, "bond_order": 0.69, "charge": -0.82, "hydrogen_bonds_accepted": 1, "angle_from_the_leaving_atom": 84}, {"atoms": "Ge2–Cl3", "group": "Cl", "length_ang": 2.26, "bond_order": 0.73, "charge": -0.42, "hydrogen_bonds_accepted": 0, "angle_from_the_leaving_atom": 160}, {"atoms": "Ge2–Cl4", "group": "Cl", "length_ang": 2.19, "bond_order": 0.81, "charge": -0.36, "hydrogen_bonds_accepted": 0, "angle_from_the_leaving_atom": 98}, {"atoms": "Ge2–F7", "group": "F", "length_ang": 1.798, "bond_order": 0.56, "charge": -0.58, "hydrogen_bonds_accepted": 0, "angle_from_the_leaving_atom": 84}, {"atoms": "Ge2–O8", "group": "OH₂", "length_ang": 3.014, "bond_order": 0.05, "charge": -0.65, "hydrogen_bonds_accepted": 1, "angle_from_the_leaving_atom": 75}], "other_changing_bonds": [{"atoms": "O8–H20", "length_ang": 1.266, "bond_order": 0.36}, {"atoms": "O9–H20", "length_ang": 1.155, "bond_order": 0.47}], "other_imaginary_modes_counted_as_real_per_cm": ["6i"]}], "net_reaction": {"about": "That bond's reaction with the neutral reagent, between separate molecules in the continuum with no explicit water, each at 1 mol/L but for water, which is pure. Against eight measured equilibria, ωB97M-V's net reactions are 28 kJ/mol (109%) too favourable for the four in which HF replaces a borate's OH, and 6 (47%) off on average for the rest. Against the NBS tables (Wagman et al., J. Phys. Chem. Ref. Data 11, Suppl. 2, 1982), ωB97M-V in SMD hydrates a lone HF 14 kJ/mol (43%) too weakly, and a water 4 kJ/mol (16%) too strongly, which by itself makes the side with HF too high.", "smiles": "F + [OH][Ge]([Cl])([Cl])[O][GeH3] >> [OH][GeH3] + [OH][Ge]([F])([Cl])[Cl]", "free_energy_at_25_C_kJ_per_mol": {"ωB97M-V": -10.1, "PBE0-D3(BJ)": -8.7, "r²SCAN-D4": -13.7, "LC-ωPBE-D3(BJ)": -8.3, "CCSD(T)": -4.8, "ωB97M-V in C-PCM": -7.1}, "energy_without_thermal_terms_by_ωB97M-V_kJ_per_mol": -1.4}, "other_saddles_or_held_points": {"about": "These are the structures' own B3LYP-D4 energies, with no thermal terms, above the reactants' complex. None is on the paths above.", "list": [{"between": ["the products' complex", "an adduct"], "is_a_saddle": true, "energy_kJ_per_mol": 42.1, "changing_bonds_ang": ["Ge–O 3.05", "O–H 1.37", "O–H 1.49", "O–H 1.04", "O–H 1.09"]}, {"between": ["the reactants' complex", "intermediate 3"], "is_a_saddle": true, "energy_kJ_per_mol": 45.2, "changing_bonds_ang": ["O–H 1.53", "Ge–F 2.40", "F–H 1.12", "O–H 1.03", "O–H 1.23"]}]}, "starts_in_the_search": 10105, "series": ["Ge–OGeH₃, with OH or Cl on the centre, in which what changes is the number of Cl groups on the centre", "GeCl₂(OH)–OGeH₃ with each etchant"], "structures_ang": {"the separate cluster": ["O 2.680 0.138 0.016", "Ge 1.029 0.119 -0.609", "Cl 0.608 1.936 -1.713", "Cl 0.748 -1.526 -1.992", "O 0.010 -0.037 0.787", "Ge -1.814 -0.193 1.002", "H 3.353 0.245 -0.679", "H -2.238 -1.447 0.227", "H -1.949 -0.330 2.520", "H -2.428 1.096 0.440"], "the reactants' complex": ["O 1.210 0.436 1.306", "Ge 1.194 -1.324 1.259", "Cl 3.194 -2.115 1.461", "Cl 0.055 -1.943 2.976", "O 0.470 -1.905 -0.233", "Ge 0.205 -3.624 -0.901", "F -0.189 3.781 0.121", "O -0.418 0.050 -1.726", "O -1.040 1.965 1.528", "O 1.362 1.814 -1.024", "O -2.503 0.845 -0.530", "H 1.438 0.870 0.440", "H -0.575 -4.371 0.185", "H 1.607 -4.189 -1.150", "H -0.595 -3.333 -2.170", "H -0.563 3.083 0.736", "H -1.300 0.360 -1.264", "H -0.090 -0.745 -1.196", "H 0.271 0.776 -1.561", "H -1.328 2.198 2.425", "H -0.271 1.347 1.619", "H 0.944 2.664 -0.769", "H 2.132 2.028 -1.574", "H -3.075 0.108 -0.261", "H -2.138 1.221 0.305"], "saddle 1": ["O -1.618 -2.167 0.562", "Ge -0.245 -1.689 1.593", "Cl -0.628 -1.514 3.715", "Cl 0.855 -3.593 1.468", "O 0.981 -0.575 0.976", "Ge 1.870 0.794 1.860", "F -1.565 0.284 1.517", "O 1.160 -0.313 -1.579", "O -1.243 -1.126 -2.007", "O 0.740 2.266 -1.433", "O -1.656 1.217 -0.640", "H -2.344 -1.531 0.691", "H 2.489 0.151 3.105", "H 2.890 1.220 0.802", "H 0.826 1.867 2.179", "H -1.590 0.768 0.458", "H 1.089 0.694 -1.646", "H 0.259 -0.679 -1.888", "H 1.160 -0.489 -0.572", "H -1.418 -1.728 -1.249", "H -1.597 -1.548 -2.805", "H 1.321 2.698 -0.785", "H 0.740 2.842 -2.216", "H -1.657 0.442 -1.256", "H -0.822 1.710 -0.851"], "intermediate 1": ["O 1.821 -1.129 0.833", "Ge 0.339 -2.004 0.247", "Cl -0.083 -4.068 0.869", "Cl 1.539 -2.719 -1.633", "O -0.890 -1.143 -0.734", "Ge -1.625 -1.634 -2.361", "F -0.482 -1.400 1.800", "O -0.749 1.170 2.341", "O 0.975 2.441 -0.906", "O 1.668 1.365 1.399", "O -1.308 1.305 -0.203", "H 2.569 -1.286 0.232", "H -0.718 -1.068 -3.458", "H -2.991 -0.938 -2.300", "H -1.717 -3.162 -2.360", "H -1.179 1.511 3.141", "H 0.788 1.424 1.895", "H -0.765 0.184 2.376", "H -1.239 1.379 0.801", "H 1.408 2.078 -1.698", "H 1.014 3.408 -1.000", "H 1.773 0.363 1.180", "H 1.513 1.829 0.517", "H -1.159 0.300 -0.415", "H -0.504 1.791 -0.566"], "saddle 2": ["O 0.093 -2.398 -0.575", "Ge 0.649 -1.017 -1.614", "Cl -1.173 -1.332 -3.018", "Cl 2.076 -1.241 -3.265", "O 0.126 0.668 -1.171", "Ge -1.059 1.838 -2.038", "F 2.065 -0.844 -0.442", "O 1.717 -0.454 2.183", "O -2.073 0.457 1.440", "O -0.593 -1.597 1.808", "O 0.640 1.629 0.987", "H -0.654 -2.861 -0.991", "H -0.705 3.143 -1.320", "H -0.669 1.814 -3.514", "H -2.469 1.334 -1.726", "H 0.283 -1.205 2.125", "H 0.456 1.133 -0.072", "H 2.138 -0.756 1.349", "H 2.367 -0.550 2.897", "H -2.510 0.431 0.573", "H -1.227 -0.794 1.655", "H -0.375 -1.973 0.889", "H 1.119 0.974 1.574", "H -1.422 1.179 1.366", "H 1.199 2.420 0.899"], "intermediate 2": ["O 0.978 0.183 1.411", "Ge 0.224 -1.358 0.860", "Cl 1.093 -3.275 1.421", "Cl -1.572 -1.393 -0.385", "O 1.363 -1.291 -0.742", "Ge 2.020 -2.658 -1.855", "F -0.813 -1.317 2.384", "O -2.548 0.796 2.619", "O 1.083 0.942 -1.966", "O -0.745 2.141 1.435", "O -1.215 2.289 -1.121", "H 1.765 0.412 0.887", "H 3.274 -3.161 -1.142", "H 2.288 -1.892 -3.151", "H 0.885 -3.678 -1.942", "H -2.708 1.065 3.538", "H -1.535 1.680 1.924", "H -2.047 -0.047 2.672", "H -2.039 1.847 -1.388", "H 0.251 1.407 -1.713", "H 1.032 0.825 -2.927", "H -0.003 1.453 1.456", "H -0.991 2.244 0.455", "H 1.241 -0.405 -1.254", "H -1.282 3.191 -1.477"], "held point 1": ["O -2.057 -0.364 0.683", "Ge -1.851 0.552 2.154", "Cl -0.674 -0.415 3.655", "Cl -1.212 2.574 1.868", "O 1.207 0.434 0.542", "Ge 2.640 1.074 1.490", "F -3.469 0.704 2.814", "O -0.051 -1.980 0.161", "O 0.515 0.782 -1.835", "O 0.577 -1.766 -2.540", "O -2.020 1.122 -1.685", "H 0.146 -2.063 -0.800", "H 3.872 0.252 1.081", "H 2.294 0.916 2.976", "H 2.713 2.535 1.037", "H -1.303 -1.007 0.481", "H -0.093 -2.880 0.518", "H -0.080 -2.037 -3.202", "H 0.582 -0.152 -2.202", "H 0.988 -0.515 0.659", "H -0.492 0.991 -1.801", "H 1.423 -2.128 -2.851", "H 0.842 0.706 -0.839", "H -2.305 2.034 -1.514", "H -2.191 0.632 -0.849"], "the products' complex": ["O -0.749 1.198 -0.385", "Ge -0.859 0.497 -2.253", "Cl 0.592 2.015 -2.836", "Cl -2.966 1.057 -2.270", "O 1.546 0.930 0.812", "Ge 3.100 0.681 -0.178", "F -0.943 -0.192 -3.941", "O -0.318 -1.086 -1.590", "O -2.615 0.147 1.265", "O -1.065 -1.922 0.749", "O 0.944 -1.365 2.152", "H 0.149 1.076 0.078", "H 4.163 0.220 0.827", "H 2.681 -0.401 -1.171", "H 3.428 2.031 -0.824", "H -0.257 -1.755 -2.294", "H -1.756 -1.240 1.009", "H 0.721 -1.189 3.080", "H -0.775 -1.649 -0.186", "H -2.614 0.474 2.180", "H -3.544 0.160 0.981", "H -1.455 0.862 0.233", "H -0.240 -1.736 1.371", "H 1.202 -0.490 1.763", "H 1.629 1.677 1.429"], "intermediate 3": ["O 1.324 -1.276 0.303", "Ge 1.647 -0.583 -1.552", "Cl 3.597 0.116 -0.858", "Cl 1.437 -2.644 -2.245", "O 0.207 0.456 -1.388", "Ge -0.661 1.319 -2.783", "F 1.972 0.008 -3.254", "O -2.532 0.035 1.594", "O -0.453 1.416 0.872", "O 1.574 0.557 2.290", "O -1.079 -2.143 0.623", "H -1.653 -1.443 1.009", "H 0.254 2.446 -3.269", "H -0.957 0.255 -3.843", "H -1.918 1.831 -2.069", "H 1.508 -0.633 1.038", "H -2.746 0.065 2.542", "H 1.420 0.240 3.196", "H -3.356 0.263 1.133", "H -0.182 1.013 -0.041", "H 0.292 1.178 1.507", "H 2.365 1.120 2.335", "H -1.288 0.926 1.180", "H 0.371 -1.622 0.451", "H -1.143 -2.897 1.229"], "saddle 3": ["O 1.494 -1.245 0.126", "Ge 1.423 -0.724 -1.669", "Cl 3.611 -0.848 -1.907", "Cl 0.150 -2.459 -2.108", "O 0.710 0.910 -1.214", "Ge 0.532 2.386 -2.368", "F 1.279 -0.181 -3.423", "O -2.513 -0.998 0.349", "O -0.810 1.150 0.653", "O -0.039 0.207 3.145", "O -0.400 -1.903 1.626", "H -1.260 -1.676 1.149", "H 1.919 2.593 -2.972", "H -0.569 2.035 -3.368", "H 0.124 3.470 -1.366", "H 2.016 -0.621 0.659", "H -2.676 -1.338 -0.547", "H 0.861 0.318 3.495", "H -3.373 -1.020 0.800", "H 0.036 0.986 -0.278", "H -0.438 0.932 1.541", "H -0.635 0.419 3.883", "H -1.519 0.479 0.502", "H 0.374 -1.673 0.951", "H -0.299 -1.200 2.342"], "saddle 4": ["O 0.529 2.209 0.615", "Ge 1.603 1.069 -0.307", "Cl 3.296 1.270 1.177", "Cl 2.380 2.184 -2.024", "O -0.049 0.467 -1.087", "Ge -1.641 1.415 -1.437", "F 2.159 -0.601 -0.673", "O 0.463 -0.856 1.713", "O -0.644 -2.633 0.499", "O -0.183 -2.003 -2.027", "O -1.162 1.040 2.463", "H 1.059 2.822 1.150", "H -1.158 2.777 -1.928", "H -2.274 0.533 -2.516", "H -2.398 1.433 -0.112", "H 1.043 -1.181 2.420", "H -0.026 -0.449 -1.492", "H -0.271 -3.500 0.736", "H -0.192 -0.209 2.127", "H -0.109 -1.805 1.102", "H -0.466 -2.487 -0.479", "H 0.614 -2.376 -2.440", "H -0.906 -2.152 -2.658", "H -0.666 1.616 1.836", "H -1.001 1.417 3.342"]}, "run_times": ["search by a learned potential (OrbMol-v2) plus a model of solvation (25 atoms): 646 s on 32 vCPUs (AMD EPYC).", "convergence of saddles, with the descents to their ends, by B3LYP-D4 in C-PCM water, in PySCF, 9 runs (25 atoms): 327 to 1,833 s each on 16 vCPUs (AMD EPYC, Intel Xeon).", "relaxation of the lowest candidates by B3LYP-D4 in C-PCM water, in PySCF, 7 runs (25 atoms): 85 to 650 s each on 16 vCPUs (AMD EPYC, Intel Xeon).", "vibrations by B3LYP-D4 in C-PCM water, in PySCF, 11 runs (25 atoms): 519 to 1,032 s each on 32 vCPUs (AMD EPYC, Intel Xeon).", "def2-TZVPD single points in PySCF, in four functionals in SMD water, and in ωB97M-V also in C-PCM and a vacuum, 16 runs (25 atoms): 427 to 1,024 s each on 8 vCPUs (AMD EPYC, Intel Xeon).", "search by a learned potential (OrbMol-v2) plus a model of solvation, 4 runs (2 to 10 atoms): 11 to 208 s each on 4 vCPUs (AMD EPYC, Intel Xeon).", "relaxation of the lowest candidates by B3LYP-D4 in C-PCM water, in PySCF, 9 runs (2 to 15 atoms): 12 to 227 s each on 4 vCPUs (AMD EPYC, Intel Xeon).", "vibrations by B3LYP-D4 in C-PCM water, in PySCF (10 atoms): 121 s on 16 vCPUs (AMD EPYC).", "search by a learned potential (OrbMol-v2) plus a model of solvation, 2 runs (15 atoms): 225 to 392 s each on 16 vCPUs (AMD EPYC, Intel Xeon).", "vibrations by B3LYP-D4 in C-PCM water, in PySCF, 4 runs (2 to 15 atoms): 7 to 311 s each on 4 vCPUs (AMD EPYC).", "def2-TZVPD single points in PySCF, in four functionals in SMD water, and in ωB97M-V also in C-PCM and a vacuum, 5 runs (2 to 15 atoms): 11 to 170 s each on 4 vCPUs (AMD EPYC)."]}